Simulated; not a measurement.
{"formula": "Na2Hg2OsO6", "space_group": "C2/m", "property": "band gap", "method": {"name": "HSE06, without phonons or spin–orbit coupling, but for the values that name the coupling", "program": "dft", "known_error": "In our tests on 13 compounds of Ru, Rh or Os without moments, to which it gave under 2.3 eV, HSE06's gap was always wider than the measured one, by 0.35 eV on average."}, "notes": ["The change that spin–orbit coupling makes to the gap is from HSE06 made self-consistent with it.", "Coordinates of k are in the reciprocal axes of the conventional cell."], "values": {"band_gap_eV": 2.14, "gap_type": "direct", "valence_top_at": "zone-boundary point k = (0, 1, 0.5)", "conduction_bottom_at": "zone-boundary point k = (0, 1, 0.5)", "least_direct_gap_eV": 2.14, "band_gap_with_spin_orbit_eV": 2.21, "least_direct_gap_with_spin_orbit_eV": 2.21}, "structure": {"cell": {"a": 5.592, "b": 10.378, "c": 6.515, "beta": 111.37}, "sites": [["Na", "4g", 0, 0.3303, 0], ["Hg", "4h", 0, 0.1391, 0.5], ["Os", "2a", 0, 0, 0], ["O", "4i", 0.3328, 0, 0.1534], ["O", "8j", 0.0527, 0.147, 0.8187]], "relaxed_in": "r²SCAN", "starting_structure": "a calculated one from the Alexandria database"}, "ground_state": {"method": "r²SCAN", "program": "dft", "energy_above_hull_meV_per_atom": 36, "band_gap_eV": 0.98, "band_gap_with_spin_orbit_eV": 1.03, "magnetic_order": "none"}, "notes_on_the_results": {"notes": ["The valence bands are as high at a point near k = (0.2, 1, −0.5), to within 0.01 eV.", "The conduction bands are as low at the zone-boundary point k = (0.5, 0.5, 0), to within 0.01 eV."]}, "run_times": {"this_property": ["HSE06 single point with band energies, 2 runs (11 atoms): 11 s (3×3×3 k-mesh, bands at 3 k-points) and 27 s (100 k-points, bands at 5 k-points) on 16 vCPUs (Intel Xeon).", "HSE06+SOC single point with band energies (11 atoms, 3×3×3 k-mesh, bands at 3 k-points): 48 s on 16 vCPUs (AMD EPYC).", "Together these used 23 vCPU-minutes."]}}